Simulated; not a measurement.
{"formula": "GdPtSn", "space_group": "Pnma", "property": "magnetic moments under pressure", "method": {"name": "r²SCAN, from cells of slightly less and more volume with the shape and atoms relaxed, at 0 K", "program": "dft", "known_error": "In our tests of r²SCAN on three strongly magnetic metals, the net moment's fall with pressure was within 12% of the measured one in two of them, but three times too small in YFe₂, and in 29 crystals whose d ln m/d ln V was 1 or more, another meta-GGA found no magnetic order in half, and typically differed by a factor of two in the rest."}, "notes": ["The values leave out spin–orbit coupling.", "The remaining notes are on the crystal's structure and ground state.", "r²SCAN can choose the wrong magnetic order in a metal."], "caution": "The crystal's structure or ground state is in some doubt; see the notes after the results.", "structure": {"cell": {"a": 7.29, "b": 4.566, "c": 8.013}, "sites": [["Gd", "4c", 0.0117, 0.25, 0.1952], ["Pt", "4c", 0.2855, 0.25, 0.9091], ["Sn", "4c", 0.1766, 0.25, 0.5843]], "relaxed_in": "r²SCAN", "starting_structure": "a calculated one from the Open Quantum Materials Database"}, "values": {"log_moment_slope_with_log_volume": 0.02, "hydrostatic_bulk_modulus_GPa": 114}, "ground_state": {"method": "r²SCAN", "program": "dft", "energy_above_hull_meV_per_atom": 14, "magnetic_order": "antiferromagnetic", "kind_of_order_is_decided_in_this_method": false}, "notes_on_the_results": {"notes": ["With 2% less and more volume (steps of 0.02 in ln V), and the shape and atoms relaxed, in the same magnetic order, the pressure changes by +2.38 and −2.16 GPa, which is a bulk modulus of 114 GPa. Each 1% of volume changes a by 0.46%, b by 0.29% and c by 0.26%.", "The integral of the spin density's size, which is 2.45 μB per atom, changes by −0.03% when squeezed and by +0.03% when stretched, so d ln m/d ln V is 0.02.", "The remaining notes are on the crystal's structure and ground state.", "The crystal lies 14 meV per atom above another structure of this formula, one from the Materials Project in space group P-62m.", "The magnetic order is undecided, since the lowest states are too close to rank with confidence."]}, "run_times": {"this_property": ["r²SCAN relaxation in a fixed cell, 7 runs (24 atoms, 160 k-points, spin-polarised): from 96 s (2 steps) to 4.8 min (4 steps) on 16 vCPUs, summing to 18 min."]}}